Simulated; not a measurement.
{"formula": "CaSnVO5", "space_group": "C2/c", "property": "effective masses", "method": {"name": "r²SCAN+U without spin–orbit coupling or phonons, as the bare bands' conductivity masses, averaged over each edge's carriers at 300 K", "program": "The DFT code and BoltzTraP2 26.3.1"}, "notes": ["A carrier's mass is the harmonic mean over directions.", "The distance to the next band is the least at one k-point, among the states within 0.1 eV of the edge.", "The moments are held in their order, which a real crystal may have lost at 300 K. Another order, even of nearly the same energy, can halve or double a heavy mass.", "Values are capped at 50 mₑ. A heavier mass is only rough, and the interpolation's noise can make it far too light.", "These masses can depend strongly on the U, and with the same U two codes differed by a quarter in one of our tests. Real carriers in such a crystal may hop as small polarons, which are left out.", "Coordinates of k are in the reciprocal axes of the conventional cell.", "The remaining notes are on the crystal's structure and ground state.", "r²SCAN+U can choose the wrong magnetic order, or give one to a crystal that really has none.", "A U can give moments to a compound with one d electron that really has none, as it does the metal SrVO₃, and VO₂, whose ions really pair."], "caution": "Some of these results are doubtful; see the notes after them.", "structure": {"cell": {"a": 6.693, "b": 9.251, "c": 7.298, "beta": 112.14}, "sites": [["Ca", "4e", 0, 0.3305, 0.25], ["Sn", "4a", 0, 0, 0], ["V", "4e", 0, 0.6768, 0.25], ["O", "4e", 0, 0.0856, 0.25], ["O", "8f", 0.111, 0.2045, 0.6177], ["O", "8f", 0.1743, 0.4462, 0.9252]], "relaxed_in": "r²SCAN+U (U = 1 eV on V)", "starting_structure": "a calculated one from the Alexandria database"}, "values": {"electron_mass_mₑ": 5.1, "electron_masses_by_direction_mₑ": {"along b": 2.5, "along a": 5.5, "normal to the ab plane": "over 50"}, "electron_density_of_states_mass_mₑ": 6.7, "effective_density_of_conduction_states_at_300_K_per_cm3": 4.4e+20, "conduction_bottom_at": "zone-boundary point k = (0, 0, 0.5)", "distance_to_the_next_conduction_band_of_its_spin_eV": 0.71, "hole_mass_mₑ": 7.0, "hole_masses_by_direction_mₑ": {"at 11° from [10−1]": 4.7, "at 6° from [101]": 9.1, "along b": 9.7}, "hole_density_of_states_mass_mₑ": 9.0, "effective_density_of_valence_states_at_300_K_per_cm3": 6.7e+20, "valence_top_at": "near k = (0.41, 0.03, −0.3)", "distance_to_the_next_valence_band_of_its_spin_eV": 2.15}, "ground_state": {"method": "r²SCAN+U", "program": "dft", "energy_above_hull_meV_per_atom": 52, "magnetic_order": "antiferromagnetic"}, "notes_on_the_results": {"notes": ["Electrons, whose edge lies at the zone-boundary point k = (0, 0, 0.5): 2.47 mₑ along b, 5.53 along a and 160 normal to the ab plane, with a harmonic mean of 5.07. Their density-of-states mass, with all bands and valleys, is 6.75 mₑ. At the edge's own wavevector, the next band of its spin lies 0.73 eV higher. Among the states within 0.1 eV of the edge, that vertical distance falls to about 0.71 eV.", "The gap of these bands, 1.21 eV, is well under HSE06's, 2.84, but HSE06 can overstate the gaps of such compounds, so either may be the nearer."], "on_the_method": {"known_error": "We have no test on magnets or on bands as narrow as its electrons' and holes', whose masses depend strongly on the functional and the U, and whose real carriers often hop as small polarons."}}, "run_times": {"this_property": ["r²SCAN+U single point with band energies, 5 runs (16 atoms, 192 k-points, spin-polarised): from 33 s (bands at 1 k-point) to 94 s (bands at 320 k-points) on 16 vCPUs (AMD EPYC), summing to 5.5 min.", "BoltzTraP2, band interpolation and Boltzmann transport (16 atoms, 4 bands, 337 irreducible k-points): 3 s on 4 vCPUs (AMD EPYC).", "Together these used 88 vCPU-minutes."]}}